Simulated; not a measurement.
{"formula": "Ir4PtGa5", "space_group": "P4/mmm", "property": "electric field gradients and quadrupole couplings", "method": {"name": "r²SCAN", "program": "dft", "known_error": "These runs use's own PAW data, which differ from the ground state's."}, "notes": ["The gradients are for atoms at rest. Vzz is the tensor's principal value of largest size. A coupling is the size of eQVzz/h, for the isotope's tabulated quadrupole moment Q (Stone, IAEA, INDC(NDS)-0833, 2021). A site's number counts its element's sites in the structure's order.", "Spin–orbit coupling is left out, which can move the gradients at and beside Ir and Pt. In our tests it moved some heavy elements' by next to nothing, and Bi's in Bi₂Se₃ by over half.", "We haven't compared a gradient at Pt with measurement, so the known error doesn't cover it."], "caution": "Some of these results are doubtful; see the notes after them.", "structure": {"cell": {"a": 2.914, "c": 16.587}, "sites": [["Ir", "2g", 0, 0, 0.2056], ["Ir", "2g", 0, 0, 0.4024], ["Pt", "1a", 0, 0, 0], ["Ga", "1d", 0.5, 0.5, 0.5], ["Ga", "2h", 0.5, 0.5, 0.1078], ["Ga", "2h", 0.5, 0.5, 0.3045]], "relaxed_in": "r²SCAN", "starting_structure": "a calculated one from the Alexandria database"}, "values": {"sites": {"Ir1": {"Vzz_1e21_V_per_m2": 14.3, "asymmetry": 0.0, "Vzz_axis": "along c", "isotope": "191Ir", "quadrupole_coupling_size_MHz": 283, "highest_NQR_line_MHz": 142}, "Ir2": {"Vzz_1e21_V_per_m2": 15.9, "asymmetry": 0.0, "Vzz_axis": "along c", "isotope": "191Ir", "quadrupole_coupling_size_MHz": 313, "highest_NQR_line_MHz": 157}, "Pt": {"Vzz_1e21_V_per_m2": 7.63, "asymmetry": 0.0}, "Ga1": {"Vzz_1e21_V_per_m2": -1.74, "asymmetry": 0.0, "isotope": "69Ga", "quadrupole_coupling_size_MHz": 7.2, "highest_NQR_line_MHz": 3.6}, "Ga2": {"Vzz_1e21_V_per_m2": -2.08, "asymmetry": 0.0, "isotope": "69Ga", "quadrupole_coupling_size_MHz": 8.6, "highest_NQR_line_MHz": 4.3}, "Ga3": {"Vzz_1e21_V_per_m2": -1.76, "asymmetry": 0.0, "isotope": "69Ga", "quadrupole_coupling_size_MHz": 7.29, "highest_NQR_line_MHz": 3.65}}}, "ground_state": {"method": "r²SCAN", "program": "dft", "energy_above_hull_meV_per_atom": 43, "magnetic_order": "none"}, "notes_on_the_results": {"notes": ["By Löwdin's projections in the DFT code, Ir1's d orbitals hold 8.15 electrons, and dxy + dx²−y² − (dxz + dyz)/2 − dz² is −0.10, with z along the axis of Vzz; Ir2's d orbitals hold 8.15 electrons, and dxy + dx²−y² − (dxz + dyz)/2 − dz² is −0.05, with z along the axis of Vzz. These counts move charge from anions to cations, so they compare only between sites with like neighbours, and to about 0.03 electron. A positive imbalance makes Vzz more positive, but uneven p orbitals, which aren't counted, often outweigh it.", "The gradient at Pt is what is left of large parts that cancel.", "The gradient at Ir1 and Ir2 is less sure than the known error says.", "At Pt, Ga1, Ga2 and Ga3, a coarser mesh of k-points may change the gradient by up to a quarter, or by 0.04 × 10²¹ V/m² where it is small."]}, "run_times": {"this_property": ["r²SCAN single point with electric field gradients (10 atoms, 2,904 k-points): 3.1 min on 4 vCPUs (Intel Xeon).", "r²SCAN single point with electric field gradients on a coarser k-mesh as a check (10 atoms, 1,296 k-points): 25 s on 4 vCPUs (Intel Xeon).", "r²SCAN single point (10 atoms, 576 k-points): 28 s on 4 vCPUs (AMD EPYC).", "Together these used 16 vCPU-minutes."]}}